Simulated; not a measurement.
{"formula": "UPdGa", "space_group": "P-62m", "property": "plasma frequency and Fermi velocity", "method": {"name": "r²SCAN", "program": "The DFT code and BoltzTraP2 26.3.1", "known_error": "In our tests on 28 metals, its plasma frequencies missed the measured ones by 13% in the median and were mostly too high, most of all in the magnets Fe and FeSn, at 1.7 and 2.6 times the measured."}, "notes": ["BoltzTraP2 interpolated the bands from 677 irreducible k-points. The sums over the Fermi surface are at 300 K, without spin–orbit coupling, averaged over magnetic domains. The plasma frequency is Drude's, unscreened. All electrons are taken to have one mean free path λ, which isn't calculated. Correlations that make electrons heavier are left out.", "In reality an actinide's 5f bands are much changed by spin–orbit coupling and by correlation, which are left out, so these figures are only a rough guide wherever those bands reach the Fermi level.", "These are the figures of the magnetic order that is given, and can change much with that order.", "The remaining notes are on the crystal's structure and ground state.", "A real form can lie above another if it is made at high pressure or temperature. DFT can also misrank two forms, as r²SCAN puts rutile above anatase, and hcp Co above bcc.", "A partly filled 5f shell has several states in r²SCAN, and a calculation can end in one that is up to 0.1 eV per atom above the lowest, with another gap and another ranking of the magnetic orders. In our tests, r²SCAN's volumes for metals with moments on uranium ran from 4% too small to 7% too large.", "DFT can miss strong correlation in the 5f bands of uranium, so the real states at the Fermi level may be quite different.", "r²SCAN can give a metal moments that are too large, or that the real one lacks, and can choose the wrong order."], "caution": "The crystal's structure or ground state is in some doubt; see the notes after the results.", "values": {"plasma_frequency_eV": 1.43, "rms_fermi_velocity_1e5_m_per_s": 1.22, "resistivity_times_mean_free_path_1e-16_ohm_m2": 34.2, "lowest_plasma_frequency_eV": 1.38, "highest_plasma_frequency_eV": 1.46, "resistivity_times_mean_free_path_along_best_axis_1e-16_ohm_m2": 34.2, "resistivity_times_mean_free_path_along_worst_axis_1e-16_ohm_m2": 34.4}, "structure": {"cell": {"a": 7.096, "c": 4.112}, "sites": [["U", "3f", 0.4217, 0, 0], ["Pd", "1a", 0, 0, 0], ["Pd", "2d", "1/3", "2/3", 0.5], ["Ga", "3g", 0.7624, 0, 0.5]], "relaxed_in": "r²SCAN", "starting_structure": "a calculated one from the Materials Project"}, "ground_state": {"method": "r²SCAN", "program": "dft", "energy_above_hull_meV_per_atom": 28, "magnetic_order": "antiferromagnetic"}, "notes_on_the_results": {"notes": ["The plasma frequency is 1.46 eV in the ab plane and 1.38 along c, with a root mean square of 1.43. On their own k-mesh, these sums have 1.05 states per eV and atom at the Fermi level.", "The resistivity times λ is 34.2 × 10⁻¹⁶ Ω m² in the ab plane and 34.4 along c, with a harmonic mean of 34.2.", "The remaining notes are on the crystal's structure and ground state.", "The crystal lies 28 meV per atom above another structure of this formula, one from Alexandria in space group P6_3/mmc.", "The ground state's moments on uranium are the spins alone, without the orbital moments that spin–orbit coupling brings. The real moments on uranium, and their order, may be quite different, and in many such metals they vanish.", "In its magnetic order, a distortion shifts atoms by up to 0.03 Å, which is averaged out in the structure that is given."]}, "run_times": {"this_property": ["r²SCAN single point with band energies, 8 runs (18 atoms, 288 k-points, spin-polarised): from 6.3 min (bands at 102 k-points) to 11 min (bands at 320 k-points) on 16 vCPUs (AMD EPYC), summing to 71 min.", "BoltzTraP2, band interpolation and Boltzmann transport, 4 runs (18 atoms): from 4 s (24 bands, 250 irreducible k-points) to 7 s (24 bands, 677 irreducible k-points) on 4 vCPUs (AMD EPYC), summing to 21 s.", "Together these used 19 vCPU-hours."]}}